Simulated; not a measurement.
{"formula": "LaCuSe2", "space_group": "P2_1/c", "property": "point defect", "of": {"defect": "Cu vacancy"}, "method": {"name": "r²SCAN supercell at one k-point, searched from several starting structures in PBEsol, corrected for its size, and set against HSE06's band edges", "program": "VASP 6.6.1, with our DFT code for the band edges and the permittivity, and pydefect 0.10.1 for the correction"}, "notes": ["Charges from +1 to −1 were calculated, in a supercell of 48 atoms whose images lie 10.2 Å apart. There, at one mean-value k-point, away from Γ, VASP relaxed six defect structures with PBEsol, and then, with r²SCAN, the best at each charge that the defect held. A relaxation stops, often at its first step in the second functional, once it is predicted to gain under 4 meV more in the first or 8 meV in the second, and that gain is counted. One that runs out of steps may have up to 50 meV left. The size correction (after Kumagai and Oba) uses a static permittivity of 17 to 21 by axis.", "The remaining notes are on the crystal's structure and ground state.", "r²SCAN puts Cu's and Ag's filled d levels too high, so such a compound's gap is typically 0.6 to 1.1 eV too narrow, and can close."], "caution": "Some of these results are doubtful; see the notes after them.", "structure": {"cell": {"a": 6.853, "b": 7.596, "c": 7.24, "beta": 97.26}, "sites": [["La", "4e", 0.191, 0.0503, 0.2999], ["Cu", "4e", 0.4314, 0.6571, 0.452], ["Se", "4e", 0.0901, 0.7249, 0.4985], ["Se", "4e", 0.4088, 0.1144, 0.7229]], "relaxed_in": "r²SCAN", "starting_structure": "a measured one from the Crystallography Open Database"}, "values": {"host_band_gap_eV": 1.72, "stable_charges": [0, -1], "transition_levels": [{"charges": "0/-1", "above_valence_band_eV": 0.02, "below_conduction_band_eV": 1.71, "kind": "shallow acceptor"}], "formation_energy_with_fermi_level_at_valence_band_top_eV": {"0": 0.65, "-1": 0.67}, "formation_energy_with_fermi_level_in_mid_gap_eV": -0.2, "growth_for_these_energies": {"favours_the_defect": "most", "chemical_potentials_from_elements_at_0_K_eV": {"Cu": -0.1}, "in_equilibrium_with": ["solid Cu₃Se₂ from the Materials Project", "solid La₁₀Se₁₉ from the Materials Project"]}, "opposite_growth": {"chemical_potentials_from_elements_at_0_K_eV": {"Cu": 0.0}, "in_equilibrium_with": ["elemental Cu"], "adds_to_formation_energy_eV": 0.1}}, "ground_state": {"method": "r²SCAN", "program": "our DFT code", "energy_above_hull_meV_per_atom": 0, "magnetic_order": "none"}, "notes_on_the_results": {"notes": ["Aligned by the mean electrostatic potential, HSE06's valence-band top lies 0.42 eV below r²SCAN's, and its conduction-band bottom 0.09 eV above r²SCAN's, whose gap is 1.21 eV with the supercell's settings. Unless it is said below, a deep level stays put while those edges move, so its depth changes by that edge's shift.", "The level (0/−1) is shallow: no deeper state of its hole was found by a search that began in PBEsol, and a hydrogen-like model with a calculated band mass of 0.43 free-electron masses binds it by roughly 0.016 eV.", "At a charge of −1, its 4 nearest Se (at first 2.46 to 2.64 Å away) move about 0.1 Å outwards, and its nearest Cu (at first 2.63 Å away) moves about 0.05 Å outwards.", "Much of the conduction-band bottom lies on La, whose 4f levels r²SCAN misplaces, so the defect's levels are less sure than usual.", "With the Fermi level less than 1.06 eV below the conduction-band bottom its energy is below zero, so it would form until it had pushed the Fermi level back."], "on_the_method": {"known_error": "This sort of defect wasn't checked systematically, but donors' levels deeper than 0.1 eV were 0.4 eV from measured ones on average, and anion vacancies' 0.6 eV; formation energies were 0.5 eV off for Schottky and Frenkel pairs, nearly all in halides, and a like calculation of neutral oxygen vacancies was 0.8 eV off."}}, "run_times": {"this_property": ["Our DFT code, r²SCAN single point (16 atoms, 36 k-points): 19 s on 4 vCPUs (AMD EPYC).", "Our DFT code, HSE06 single point with band energies (16 atoms, 40 k-points, bands at 1 k-point): 4.7 min on 16 vCPUs (AMD EPYC).", "Our DFT code, r²SCAN single point with band energies (16 atoms, 60 k-points, bands at 4 k-points): 26 s on 4 vCPUs (AMD EPYC).", "Our DFT code, r²SCAN DFPT Γ-point phonons, permittivity and Born charges with their ground state (16 atoms, 60 k-points, further k-points of its own for the field's response): 4.2 min on 16 vCPUs (AMD EPYC).", "pydefect, finite-size charge corrections, 6 runs: 2 to 3 s each on 4 vCPUs, summing to 14 s.", "Its runs, timed or not, include those on the perfect crystal, and any on an element, but not those behind its hull of competing phases."]}}